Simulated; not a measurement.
{"formula": "Na2LiNpCl8", "space_group": "P2/m", "property": "electric field gradients and quadrupole couplings", "method": {"name": "r²SCAN+U (U = 1 eV on Np)", "program": "dft", "known_error": "In our tests on 74 crystals, none a known magnet or with a U, 83 quadrupole couplings lay typically 10% from the measured ones, but small ones can be far off, and in four salts with nearly degenerate d orbitals Fe's Mössbauer splittings were mostly 1.6 to 3 times too large."}, "notes": ["The gradients are for atoms at rest. Vzz is the tensor's principal value of largest size. A coupling is the size of eQVzz/h, for the isotope's tabulated quadrupole moment Q (Stone, IAEA, INDC(NDS)-0833, 2021). A site's number counts its element's sites in the structure's order.", "Spin–orbit coupling is left out, which can move the gradients at and beside Np. In our tests it moved some heavy elements' by next to nothing, and Bi's in Bi₂Se₃ by over half.", "The gradients are those of the magnetic state, whose order, uneven filling of the orbitals or slight distortion can give a site a gradient or an asymmetry that the structure's symmetry forbids. Where it makes a site's atoms differ, the largest is given. An NQR line leaves out the hyperfine field of that order, which would split it.", "The remaining notes are on the crystal's structure and ground state.", "The ground state's moments on neptunium are the spins alone, without the orbital moments that spin–orbit coupling brings. The real moments on neptunium, and their order, may be quite different, or they may vanish.", "r²SCAN+U can choose the wrong magnetic order, or give one to a crystal that really has none."], "caution": "The crystal's structure or ground state is in some doubt; see the notes after the results.", "structure": {"cell": {"a": 6.155, "b": 8.303, "c": 6.45, "beta": 95.74}, "sites": [["Na", "2i", 0, 0.2187, 0], ["Li", "1g", 0.5, 0, 0.5], ["Np", "1h", 0.5, 0.5, 0.5], ["Cl", "2m", 0.2441, 0, 0.2146], ["Cl", "2n", 0.2302, 0.5, 0.1721], ["Cl", "4o", 0.2781, 0.2846, 0.6548]], "relaxed_in": "r²SCAN+U (U = 1 eV on Np)", "starting_structure": "a calculated one from the Alexandria database"}, "values": {"sites": {"Na": {"Vzz_1e21_V_per_m2": 1.06, "asymmetry": 0.3, "isotope": "23Na", "quadrupole_coupling_size_MHz": 2.66, "highest_NQR_line_MHz": 1.35}, "Li": {"Vzz_1e21_V_per_m2": -0.32, "asymmetry": 0.03, "isotope": "7Li", "quadrupole_coupling_size_MHz": 0.311, "highest_NQR_line_MHz": 0.156}, "Np": {"Vzz_1e21_V_per_m2": null}, "Cl1": {"Vzz_1e21_V_per_m2": 3.3, "asymmetry": 0.7, "Vzz_axis": "towards a neighbouring Li", "isotope": "35Cl", "quadrupole_coupling_size_MHz": 6.52, "highest_NQR_line_MHz": 3.52}, "Cl2": {"Vzz_1e21_V_per_m2": 6.4, "asymmetry": 0.05, "Vzz_axis": "towards a neighbouring Np", "isotope": "35Cl", "quadrupole_coupling_size_MHz": 12.7, "highest_NQR_line_MHz": 6.33}, "Cl3": {"Vzz_1e21_V_per_m2": 7.37, "asymmetry": 0.28, "Vzz_axis": "towards a neighbouring Np", "isotope": "35Cl", "quadrupole_coupling_size_MHz": 14.6, "highest_NQR_line_MHz": 7.38}}}, "ground_state": {"method": "r²SCAN+U", "program": "dft", "energy_above_hull_meV_per_atom": 102, "magnetic_order": "ferromagnetic", "kind_of_order_is_decided_in_this_method": false}, "notes_on_the_results": {"notes": ["In 10²¹ V/m², Vzz comes out as +6.82 (asymmetry 0.20) at Np. That isn't given as a value, since the f shell may be partly filled, and this calculation can't be relied on for which of its orbitals are filled.", "By Löwdin's projections, Cl1's p orbital along the axis of Vzz holds 1.90 electrons, and the two across it 1.95 each on average; Cl2's p orbital along the axis of Vzz holds 1.70 electrons, and the two across it 1.84 each on average; Cl3's p orbital along the axis of Vzz holds 1.66 electrons, and the two across it 1.81 each on average. These counts move charge from anions to cations, so they compare only between sites with like neighbours, and to about 0.03 electron. In our tests an imbalance of under 0.2 electron followed the gradient poorly.", "The remaining notes are on the crystal's structure and ground state.", "The magnetic order is undecided, since the lowest states are too close to rank with confidence.", "The gap depends on the order: in r²SCAN+U and on the same k-points, another state, with opposed spins and no net moment, has a gap that is 0.06 eV wider.", "The electrons with a U may settle in several states, and this is the lowest that a search found in this cell."]}, "run_times": {"this_property": ["r²SCAN+U single point with electric field gradients (12 atoms, 128 k-points, spin-polarised): 40 s on 16 vCPUs (Intel Xeon).", "r²SCAN+U single point (12 atoms, 128 k-points, spin-polarised): 43 s on 16 vCPUs (Intel Xeon).", "Together these used 22 vCPU-minutes."]}}